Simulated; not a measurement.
{"film": "amorphous GeS₂", "gas": "CH₄", "method": "Plane-wave PAW DFT in VASP 6.6.1, at Γ, in fixed periodic cells with one neutral molecule or atom of the gas. The learned potential PET-MAD-S 1.6, with D3, proposed the sites and paths, and chose the optimiser's steps. Any structure here was then relaxed on r²SCAN+rVV10's own forces, with a cutoff of 400 eV and VASP's standard PAW datasets for most non-metals. Those settings also gave the vibrations, and leave multiple bonds such as N₂'s about 1% too long. Energies are single points at those structures, with more accurate datasets and a cutoff of 600 eV, in r²SCAN+rVV10, rev-vdW-DF2, PBE0-D3(BJ) and r²SCAN. The last lacks long-range dispersion, and any of them may prefer another site or path than the first's. Spin is assumed to be absent. Energies have no zero-point or thermal term, unless they say so.", "cells": "The film is modelled by 6 periodic cells, with no surface, which were chosen from 10 for a low energy and a wide gap. First a learned NEP potential quenched them from the melt at a median of about 0.5 K/ps under 0.3 GPa, and the learned PET-MAD-S 1.6 annealed those. r²SCAN, in an earlier build of our DFT code, then aged each by keeping whichever of over 100 local disturbances lowered it, and r²SCAN+rVV10 relaxed it to zero stress. This case tried 5 of them, with their atoms relaxed again in VASP.", "check_against_measurements": "This case has no verdict of its own. r²SCAN+rVV10's medians, with zero-point energy, were compared with measurements by marks that were set beforehand. Plain, melt-quenched amorphous SiO₂ passes, against silica glass. For He, Ne, H₂, O₂, Ar and N₂ the barriers to diffusion are off by 0.11 eV (14%) on average, and the permeabilities, at 200 to 1,000 °C, by a factor of 5. With Kr too, the permeabilities' activation energies are off by 0.16 eV (19%). Ar's barriers are too high, and O₂'s and N₂'s too low. SiO₂ of ordinary density that was built by bond switching is too open: its permeabilities are about 30 times too high, and their activation energies just miss their mark of 25%. A looser set of four barriers to diffusion, whose real films may differ from these cells, is off by 44%, and misses its mark of 35%. He's in amorphous ZrSiO₄ is within 1%, and water's is too low by under 10% in SiO₂ and by about a quarter in porous SiCOH, but H₂'s in hydrogenated carbon is six times too high. Against membranes that probably have pores or defects, with no mark, the activation energies of He and H₂ in SiC:H are six to eight times too high, and in the most methylated SiCOH, He's is about 20% too high and CO₂'s a third of the measured one. So a deposited film may pass a gas far more easily than these cells do.", "known_errors": "These are of the barrier to permeation in r²SCAN+rVV10, with percentages of the values' mean size. A case's cells scatter by 0.42 eV (37%) on average, as a standard deviation, so a median of five is itself rough. In cells of 22 films, nearly all of light elements, eight k-points or single points in a second code (our DFT code) each moved it by under 0.01 eV (under 1%) on average. Relaxing at the final settings moved it by 0.02 eV (1%), mostly through one cell that fell by a fifth. In the learned potential, eight copies of the cell with one molecule lowered it by 0.04 eV (3%) on average, and by up to 0.12 eV, in the 20 that converged. A harder search from another seed gave the same value, to 0.03 eV, in 24 of 28 cells, a lower one in two, a higher one in one, and no path in one. ", "film_alone": {"atoms_in_a_cell": {"Ge": 34, "S": 68}, "density_g_per_cm3": 2.72, "median_gap_at_Γ_eV": {"r²SCAN+rVV10": 1.5, "rev-vdW-DF2": 1.31, "PBE0-D3(BJ)": 2.79, "r²SCAN": 1.51}}, "definitions": "A cell's path is the lowest that was found on which the gas can go on without end, in any one direction, through the periodic film. A window is a narrow place between two voids, and a top is a maximum of the energy along a path. The barrier to permeation is the highest top's energy minus the free gas's, and is negative where the whole path lies below that. The barrier to diffusion is that top's energy minus the cell's lowest site's, for a gas that has come to equilibrium among the sites. The gas has to stay whole, with no new covalent bond, though it may bind to a metal's ion, and H₂O, NH₃, HF and H₂ to any cation. Nothing here includes pinholes, cracks, grain boundaries, pores wider than a cell or transport after a reaction, any of which can carry far more in a real film. The potential searched the windows, dropping any hop in which the gas reacts, and it alone shows that a path joins up. DFT converged those of its tops that could be the highest, and their rivals, and then relaxed to both sides of the highest. A ring is a loop of the film's bonds at that top. The gas is followed in straight lines from the top to the minima on both sides, and may cross the smallest ring well before or after the top, which counts only if that ring is still whole. A larger ring is also named if one was found around the gas at the top. A top's lowest vibration is taken for the one along the path, and is left out. The gas's vibrations are harmonic, with the film held. One whose force constant is negative or under 0.05 eV/Å² is listed as soft, and is raised to that wherever it's used. The film's strain energy is that of its atoms as they stand, with the gas taken away, minus the relaxed film's. Two of the film's atoms count as bonded up to 0.33 Å beyond their covalent radii's sum, but not a metal to a metal, Si or Ge, nor two cations that only share an edge. A bond is listed as broken or made only if their distance also changes by more than 0.5 Å.", "cells_with_a_value": 5, "doubts": ["Some of these results are doubtful; see the notes after them."], "median_barrier_to_permeation_eV": {"r²SCAN+rVV10": 0.6, "rev-vdW-DF2": 0.61, "PBE0-D3(BJ)": 0.38, "r²SCAN": 0.88}, "methods_with_dispersion_agree_on_that": {"on_the_sign": true, "spread_eV": 0.23, "as_a_percent_of_r²SCAN+rVV10's": 38}, "median_barrier_to_diffusion_eV": {"r²SCAN+rVV10": 0.83, "rev-vdW-DF2": 0.87, "PBE0-D3(BJ)": 0.71, "r²SCAN": 0.9}, "r²SCAN+rVV10's_medians_with_the_gas's_zero-point_energy_eV": {"permeation": 0.65, "diffusion": 0.88}, "rough_permeability": {"about": "By transition-state theory at each cell's highest top alone: (kT/h) × (q_top/q_gas) × exp(−E/kT) × L²/(3V) ÷ RT. E is the barrier to permeation with no zero-point energy, L the path's repeat and V the cell's volume. q_top is the partition function of the gas's vibrations there, less the lowest, and q_gas the free ideal gas's in a unit volume, both from the bottoms of their wells. Every method takes r²SCAN+rVV10's vibrations. For a dilute gas, the flux through a film is this times the difference in pressure, divided by the thickness. It leaves out other paths and tops, tunnelling, the film's own motion and any change in the film on heating. It's therefore uncertain by a power of ten at best, and by many where the barrier is high, the film is cold or the cells differ.", "median_log10_of_mol_per_m_s_Pa": {"25 °C": {"r²SCAN+rVV10": -25.5, "rev-vdW-DF2": -25.7, "PBE0-D3(BJ)": -22.0, "r²SCAN": -30.2}, "200 °C": {"r²SCAN+rVV10": -21.3, "rev-vdW-DF2": -21.5, "PBE0-D3(BJ)": -19.3, "r²SCAN": -24.3}, "400 °C": {"r²SCAN+rVV10": -19.1, "rev-vdW-DF2": -19.2, "PBE0-D3(BJ)": -17.9, "r²SCAN": -21.2}}, "r²SCAN+rVV10's_in_each_cell": {"25 °C": [-30.7, -29.0, -25.5, -19.8, -24.4], "200 °C": [-24.9, -23.8, -21.3, -17.7, -20.8], "400 °C": [-21.8, -21.0, -19.1, -16.5, -18.9]}}, "by_cell": {"cell 1": {"search": "The potential tried 75 windows and relaxed 62 hops among 64 sites, in 42,481 force calls. The path repeats after 14.2 Å. DFT was run at 4 of its 12 tops, and at 9 of rival paths.", "highest_top": {"energy_above_the_free_gas_eV": {"r²SCAN+rVV10": 0.85, "rev-vdW-DF2": 0.85, "PBE0-D3(BJ)": 0.74, "r²SCAN": 1.13}, "r²SCAN+rVV10": {"it_is": "the highest of a few structures that were relaxed across the path, as no saddle converged near the proposed one", "zero-point_energy_above_the_free_gas's_eV": 0.09, "gas's_wavenumbers_per_cm": [150, 180, 320, 340, 410, 1310, 1310, 1320, 1530, 1540, 3020, 3130, 3170, 3200], "gas's_bonds_Å": [1.082, 1.086, 1.09, 1.091], "nearest_contacts_Å": "H···S 2.37, H···S 2.51, H···S 2.60, H···S 2.67, H···S 2.71, H···S 2.78", "gas's_Bader_charge": -0.02, "from_its_centre_to_the_untouched_film's_nearest_atom_Å": 2.38, "film's_largest_move_Å": "S 0.69", "film's_strain_energy_eV": 0.49, "film's_bonds_changed": "none", "gas's_atoms_from_its_centre_Å": "C 0.00 0.00 0.00; H -0.62 -0.11 0.88; H -0.59 0.34 -0.85; H 0.45 -0.96 -0.24; H 0.76 0.75 0.21", "film's_atoms_within_4_Å_of_that_centre": "S 2.57 0.11 -1.65; S -2.11 -1.89 -1.16; S 2.39 0.45 2.08; S -2.80 0.67 1.42; S 0.42 3.19 1.04; Ge 3.53 -0.34 0.32; S -0.43 -1.69 3.17; Ge -3.68 -0.99 0.13"}}, "barrier_to_diffusion_eV": {"r²SCAN+rVV10": 1.08, "rev-vdW-DF2": 1.04, "PBE0-D3(BJ)": 0.98, "r²SCAN": 1.09}, "the_step_across_that_top_in_r²SCAN+rVV10": {"gas's_move_Å": 3.4, "film's_largest_move_Å": 3.1, "smallest_ring_found_that_the_gas_passes_through": "our search found none, but can miss a large one", "top_above_the_minima_on_its_two_sides,_at_the_relaxations'_settings_eV": [0.1, 1.05]}}, "cell 2": {"search": "The potential tried 71 windows and relaxed 42 hops among 51 sites, in 30,604 force calls. The path repeats after 13.5 Å. DFT was run at 6 of its 12 tops, and at 0 of rival paths.", "highest_top": {"energy_above_the_free_gas_eV": {"r²SCAN+rVV10": 0.77, "rev-vdW-DF2": 0.72, "PBE0-D3(BJ)": 0.77, "r²SCAN": 1.03}, "r²SCAN+rVV10": {"it_is": "a structure that was relaxed across the path, where the energy was still rising", "zero-point_energy_above_the_free_gas's_eV": 0.07, "gas's_wavenumbers_per_cm": [150, 220, 230, 320, 340, 1300, 1310, 1320, 1520, 1530, 3020, 3130, 3150, 3170], "gas's_bonds_Å": [1.087, 1.089, 1.09, 1.092], "nearest_contacts_Å": "H···S 2.67, H···S 2.69, H···S 2.80, H···S 2.89, H···Ge 2.94, H···S 2.97", "gas's_Bader_charge": -0.02, "from_its_centre_to_the_untouched_film's_nearest_atom_Å": 2.28, "film's_largest_move_Å": "S 0.93", "film's_strain_energy_eV": 0.69, "film's_bonds_changed": "none", "gas's_atoms_from_its_centre_Å": "C 0.00 0.00 0.00; H -0.71 -0.67 -0.48; H 0.98 -0.07 -0.48; H 0.09 -0.30 1.05; H -0.37 1.02 -0.06", "film's_atoms_within_4_Å_of_that_centre": "S -2.73 0.09 1.52; S 0.11 2.14 2.35; S 0.37 -2.23 -2.36; S 2.62 -2.22 0.22; S 0.15 1.25 -3.23; Ge -0.92 -0.69 -3.41; S 2.85 2.25 -0.21; Ge -2.06 1.88 2.68; S -2.69 -2.87 -0.29; S -2.97 -0.11 -2.66"}}, "barrier_to_diffusion_eV": {"r²SCAN+rVV10": 1.06, "rev-vdW-DF2": 1.01, "PBE0-D3(BJ)": 1.09, "r²SCAN": 1.07}}, "cell 3": {"search": "The potential tried 74 windows and relaxed 55 hops among 44 sites, in 38,877 force calls. The path repeats after 13.8 Å. DFT was run at 1 of its 4 tops, and at 8 of rival paths.", "highest_top": {"energy_above_the_free_gas_eV": {"r²SCAN+rVV10": 0.6, "rev-vdW-DF2": 0.61, "PBE0-D3(BJ)": 0.38, "r²SCAN": 0.88}, "r²SCAN+rVV10": {"it_is": "the highest of a few structures that were relaxed across the path, as no saddle converged near the proposed one", "zero-point_energy_above_the_free_gas's_eV": 0.06, "gas's_wavenumbers_per_cm": [90, 140, 230, 260, 300, 1290, 1300, 1320, 1530, 1530, 3010, 3130, 3140, 3160], "gas's_bonds_Å": [1.088, 1.091, 1.091, 1.091], "nearest_contacts_Å": "H···S 2.69, H···Ge 2.75, H···S 2.80, H···S 2.82, H···S 2.87, H···S 2.88", "gas's_Bader_charge": -0.02, "from_its_centre_to_the_untouched_film's_nearest_atom_Å": 2.02, "film's_largest_move_Å": "S 1.76", "film's_strain_energy_eV": 0.62, "film's_bonds_changed": "none", "gas's_atoms_from_its_centre_Å": "C 0.00 0.00 0.00; H -0.98 -0.10 0.47; H 0.01 0.91 -0.60; H 0.17 -0.87 -0.63; H 0.79 0.06 0.75", "film's_atoms_within_4_Å_of_that_centre": "S 2.15 0.01 -2.44; S 0.22 -1.11 3.11; S -1.50 2.22 2.09; S -1.54 0.80 -2.93; Ge -1.59 0.25 3.12; Ge 0.52 0.71 -3.76; S -3.23 -0.85 2.08"}}, "barrier_to_diffusion_eV": {"r²SCAN+rVV10": 0.72, "rev-vdW-DF2": 0.71, "PBE0-D3(BJ)": 0.59, "r²SCAN": 0.75}, "the_step_across_that_top_in_r²SCAN+rVV10": {"gas's_move_Å": 4.6, "film's_largest_move_Å": 0.5, "smallest_ring_found_that_the_gas_passes_through": "Ge₁₄S₁₄", "top_above_the_minima_on_its_two_sides,_at_the_relaxations'_settings_eV": [0.41, 0.72]}}, "cell 4": {"search": "The potential tried 73 windows and relaxed 42 hops among 73 sites, in 28,874 force calls. The path repeats after 20.2 Å. DFT was run at 2 of its 15 tops, and at 6 of rival paths.", "highest_top": {"energy_above_the_free_gas_eV": {"r²SCAN+rVV10": 0.27, "rev-vdW-DF2": 0.25, "PBE0-D3(BJ)": 0.21, "r²SCAN": 0.51}, "r²SCAN+rVV10": {"it_is": "a converged saddle", "zero-point_energy_above_the_free_gas's_eV": 0.06, "gas's_wavenumbers_per_cm": [150, 160, 170, 230, 350, 1300, 1310, 1310, 1530, 1530, 3000, 3120, 3140, 3190], "gas's_bonds_Å": [1.084, 1.09, 1.092, 1.093], "nearest_contacts_Å": "H···S 2.55, H···S 2.70, H···S 2.89, H···S 2.91, H···S 2.96, H···Ge 3.33", "gas's_Bader_charge": -0.02, "from_its_centre_to_the_untouched_film's_nearest_atom_Å": 2.61, "film's_largest_move_Å": "S 0.56", "film's_strain_energy_eV": 0.25, "film's_bonds_changed": "none", "gas's_atoms_from_its_centre_Å": "C 0.00 0.00 0.00; H 0.96 0.49 -0.13; H -0.78 0.73 0.14; H 0.04 -0.66 0.87; H -0.24 -0.58 -0.89", "film's_atoms_within_4_Å_of_that_centre": "S 2.26 -2.08 -0.34; S -0.23 3.08 -1.07; S -1.10 -3.24 0.16; S -3.03 0.92 1.34; S 2.03 2.56 1.71; Ge 0.26 3.78 1.02"}}, "barrier_to_diffusion_eV": {"r²SCAN+rVV10": 0.6, "rev-vdW-DF2": 0.6, "PBE0-D3(BJ)": 0.58, "r²SCAN": 0.62}, "the_step_across_that_top_in_r²SCAN+rVV10": {"gas's_move_Å": 3.8, "film's_largest_move_Å": 0.3, "smallest_ring_found_that_the_gas_passes_through": "Ge₁₂S₁₂", "top_above_the_minima_on_its_two_sides,_at_the_relaxations'_settings_eV": [0.39, 0.32]}}, "cell 5": {"search": "The potential tried 73 windows and relaxed 66 hops among 55 sites, in 44,766 force calls. The path repeats after 13.7 Å. DFT was run at 5 of its 12 tops, and at 3 of rival paths.", "highest_top": {"energy_above_the_free_gas_eV": {"r²SCAN+rVV10": 0.5, "rev-vdW-DF2": 0.52, "PBE0-D3(BJ)": 0.36, "r²SCAN": 0.78}, "r²SCAN+rVV10": {"it_is": "the highest of a few structures that were relaxed across the path, as no saddle converged near the proposed one", "zero-point_energy_above_the_free_gas's_eV": 0.07, "gas's_wavenumbers_per_cm": [130, 210, 220, 280, 460, 1290, 1310, 1320, 1520, 1530, 3010, 3130, 3130, 3160], "gas's_bonds_Å": [1.088, 1.09, 1.091, 1.091], "nearest_contacts_Å": "H···S 2.63, H···S 2.70, H···Ge 2.79, H···S 2.80, H···S 3.07, H···S 3.10", "gas's_Bader_charge": -0.01, "from_its_centre_to_the_untouched_film's_nearest_atom_Å": 2.3, "film's_largest_move_Å": "S 1.00", "film's_strain_energy_eV": 0.43, "film's_bonds_changed": "none", "gas's_atoms_from_its_centre_Å": "C 0.00 0.00 0.00; H -0.83 0.36 0.61; H 0.94 0.41 0.38; H -0.16 0.33 -1.03; H 0.04 -1.09 0.04", "film's_atoms_within_4_Å_of_that_centre": "S -0.13 2.97 0.45; S 2.02 -1.26 -1.93; S -2.14 -1.87 1.29; Ge -2.50 -0.23 2.76; S -0.56 0.47 3.70; S -2.37 -1.08 -2.90; Ge 2.20 0.54 -3.27; Ge -1.71 2.98 2.03"}}, "barrier_to_diffusion_eV": {"r²SCAN+rVV10": 0.83, "rev-vdW-DF2": 0.87, "PBE0-D3(BJ)": 0.71, "r²SCAN": 0.9}, "the_step_across_that_top_in_r²SCAN+rVV10": {"gas's_move_Å": 3.1, "film's_largest_move_Å": 1.1, "smallest_ring_found_that_the_gas_passes_through": "our search found none, but can miss a large one", "top_above_the_minima_on_its_two_sides,_at_the_relaxations'_settings_eV": [0.32, 0.23]}}}, "notes_on_the_results": {"doubts": ["The relaxations from the two sides of cell 2's highest top ended in about the same place, so DFT hasn't shown what it joins.", "At cell 2's highest top, no saddle was accepted, and the energy was still rising along the proposed direction, so that value could be too low or too high.", "In cell 2, r²SCAN+rVV10 confirmed no saddle at 1 of the path's tops, and slid well aside and below the proposal there, so the value may be too low."]}, "run_times": ["r²SCAN+rVV10 relaxation and vibrations of the free gas, in VASP (5 atoms): 632 s on 16 vCPUs (Intel Xeon).", "single points in r²SCAN+rVV10, then rev-vdW-DF2, then r²SCAN, then PBE0-D3(BJ), in VASP, 16 runs (5 to 107 atoms): 166 to 9,842 s each on 16 vCPUs (AMD EPYC, Intel Xeon).", "r²SCAN+rVV10 relaxation of the film alone, in VASP, 11 runs (102 atoms): 590 to 5,236 s each on 16 vCPUs (AMD EPYC, Intel Xeon).", "the search for sites and paths with the learned potential PET-MAD-S 1.6, 5 runs (107 atoms): 2,360 to 7,224 s each on 16 vCPUs (AMD EPYC, Intel Xeon).", "r²SCAN+rVV10 relaxation of the gas at a site, in VASP, 20 runs (107 atoms): 477 to 2,570 s each on 16 vCPUs (AMD EPYC, Intel Xeon).", "r²SCAN+rVV10 search for the saddle at a top, in VASP, 44 runs (107 atoms): 909 to 6,626 s each on 16 vCPUs (AMD EPYC, Intel Xeon).", "r²SCAN+rVV10 relaxations from both sides of the highest top, in VASP, 5 runs (107 atoms): 3,688 to 7,804 s each on 16 vCPUs (AMD EPYC, Intel Xeon).", "single points in r²SCAN+rVV10, in VASP, 10 runs (102 atoms): 576 to 999 s each on 16 vCPUs (AMD EPYC, Intel Xeon).", "r²SCAN+rVV10 vibrations of the gas in the held film, in VASP, 10 runs (107 atoms): 3,535 to 5,886 s each on 16 vCPUs (AMD EPYC, Intel Xeon)."]}